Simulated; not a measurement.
{"formula": "HgNiO", "space_group": "Cmmm", "property": "relaxed structure and formation energy", "method": {"name": "r²SCAN", "program": "dft", "known_error": "On oxides and halides in our tests, it missed measured formation enthalpies by 0.07 eV per atom and volumes by 1% on average. Its competing phases and elements may have used any of our builds. Put on one zero, their energies agreed within 0.13 meV per atom in nine of ten, but about one magnetic run in fifty ended in another state."}, "notes": ["The values with spin–orbit coupling rest on a further run, with no atom moved and the spins started along c. All the others leave it out.", "The hull is built from a list of measured and predicted phases of these elements, in the same method. Most of those were relaxed by a learned potential and then loosely by DFT, which in a few left the potential's cell as it was.", "In our tests the cohesive energies of 22 transition metals missed by 0.4 eV per atom on average, and a compound carries its elements' errors in proportion.", "The states at the Fermi level are averaged over about 0.1 eV.", "Our list of phases has no other structure of this formula, so none was compared.", "Without a U, r²SCAN can turn an insulating oxide or halide with moments into a metal.", "r²SCAN can give a metal moments that are too large, or that the real one lacks, and can choose the wrong order."], "caution": "Some of these results are doubtful; see the notes after them.", "values": {"formation_energy_eV_per_atom": -0.471, "energy_above_hull_meV_per_atom": 307, "cohesive_energy_eV_per_atom": 3.12, "band_gap_eV": 0.0, "states_at_fermi_level_per_eV_per_atom": 0.37, "unenhanced_sommerfeld_coefficient_mJ_per_K2_per_mol_of_atoms": 0.86, "density_g_per_cm3": 10.01, "volume_Å3_per_atom": 15.23, "magnetic_order": "ferromagnetic", "kind_of_order_is_decided_in_this_method": false, "net_moment_μB_per_formula_unit": 1.3, "formation_energy_with_spin_orbit_eV_per_atom": -0.48, "band_gap_with_spin_orbit_eV": 0.0, "states_at_fermi_level_with_spin_orbit_per_eV_per_atom": 0.36, "dimensions_of_bonding": 3, "is_polar": false, "nearest_neighbours_Å": {"Ni–O": 1.9, "Hg–Hg": 2.78}, "neighbours": {"Hg": "4 Hg at 2.78 Å and 2 Ni at 2.95 Å", "Ni": "4 O (2 at 1.90 and 2 at 2.04 Å), 4 Ni at 2.78 Å and 2 Hg at 2.95 Å [NiO₄ square]", "O": "4 Ni (2 at 1.90 and 2 at 2.04 Å) [ONi₄ square]"}, "lowest_mixture_of_other_formulas": [{"formula": "NiO", "space_group": "Fm-3m", "share_of_atoms": 0.667, "formation_energy_eV_per_atom": -1.167, "structure_is_from": "the Materials Project"}, {"formula": "Hg", "share_of_atoms": 0.333}], "energy_above_that_mixture_meV_per_atom": 307}, "structure": {"cell": {"a": 3.796, "b": 4.076, "c": 5.905}, "sites": [["Hg", "2a", 0, 0, 0], ["Ni", "2d", 0, 0, 0.5], ["O", "2c", 0.5, 0, 0.5]], "relaxed_in": "r²SCAN", "before_relaxation": {"source": "a calculated one from the Alexandria database", "space_group": "C2/m", "cell": {"a": 4.229, "b": 3.898, "c": 6.53, "beta": 90.92}, "sites": [["Hg", "2a", 0, 0, 0], ["Ni", "2c", 0, 0, 0.5], ["O", "2d", 0, 0.5, 0.5]]}}, "notes_on_the_results": {"notes": ["DFT reaches this structure both by itself and after a learned potential has taken the relaxation's first steps. No distortion of lower symmetry was looked for, except any that an order of spins or orbitals brings, so the crystal may be unstable against one.", "The crystal's relaxation began in space group C2/m with 3 atoms in the primitive cell, and ended within 0.03 Å of the higher symmetry of space group Cmmm.", "Through its 4 O, Ni shares edges with 4 Ni, and corners with 4 Ni (Ni–O–Ni 180°). That count leaves out Hg.", "The formation energy is relative to solid Hg, ferromagnetic fcc Ni and O₂ molecules.", "The magnetic order is undecided, since the lowest states are too close to rank with confidence."]}, "run_times": {"relaxation_and_ground_state": ["The learned potential PET-OMat, first guess at the structure, which DFT may not use (3 atoms): 10 s on 4 vCPUs (AMD EPYC).", "r²SCAN single point, 13 runs: from 11 s (3 atoms, 192 k-points, spin-polarised) to 29 s (6 atoms, 400 k-points, spin-polarised, light settings) on 4 vCPUs (Intel Xeon), summing to 4.3 min.", "r²SCAN single point, 8 runs (spin-polarised): from 11 s (12 atoms, 240 k-points, light settings) to 21 s (6 atoms, 480 k-points, light settings) on 16 vCPUs (Intel Xeon), summing to 2.1 min.", "r²SCAN relaxation, 11 runs (spin-polarised): from 9 s (3 atoms, 726 k-points, 8 steps) to 98 s (12 atoms, 224 k-points, 17 steps) on 16 vCPUs (Intel Xeon), summing to 8.3 min.", "r²SCAN relaxation, 4 runs (3 atoms): from 13 s (294 k-points, spin-polarised, 4 steps) to 26 s (800 k-points, 7 steps) on 4 vCPUs (Intel Xeon), summing to 76 s.", "r²SCAN single point with band energies (3 atoms, 4,608 k-points, bands at 1,227 k-points, spin-polarised): 29 s on 16 vCPUs (Intel Xeon).", "r²SCAN single point with density of states (3 atoms, 3,528 k-points, spin-polarised): 38 s on 16 vCPUs (Intel Xeon).", "r²SCAN+SOC single point with density of states (3 atoms, 3,528 k-points): 48 s on 16 vCPUs (Intel Xeon).", "Together these used 3.7 vCPU-hours."]}}